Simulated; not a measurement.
{"formula": "Mg14FeVO16", "space_group": "P4/mmm", "property": "Bader charges", "method": {"name": "r²SCAN+U (U = 2.5 eV on Fe and 1 eV on V), with Bader's analysis of the density", "program": "our DFT code", "known_error": "In our tests on over 100 crystals, our DFT code's and VASP's mean charges of an element differed by 0.01 e in the median, and by about 0.3 e at most, in perchlorates, where our DFT code's match a calculation with all the electrons."}, "notes": ["Sites are numbered by element in the order of the structure's list, and are given only where an element's atoms differ by 0.05 e or more.", "A Bader charge is not an oxidation state: in a salt it's usually smaller, and in an alloy it also counts how the atoms share the space.", "Our own script averages the atoms' charges, and gives any maximum of the density on a bond between two like atoms of a non-metal or metalloid to those atoms.", "The remaining notes are on the crystal's structure and ground state.", "In our tests on oxides, the gap in r²SCAN with a U missed measured ones by 0.5 eV on average, and was about as often too wide as too narrow.", "r²SCAN+U can choose the wrong magnetic order, or give one to a crystal that really has none."], "caution": "The crystal's structure or ground state is in some doubt; see the notes after the results.", "structure": {"cell": {"a": 8.462, "c": 4.21}, "sites": [["Mg", "2e", 0, 0.5, 0.5], ["Mg", "4k", 0.2494, 0.2494, 0.5], ["Mg", "4l", 0.2526, 0, 0], ["Mg", "4n", 0.2494, 0.5, 0], ["Fe", "1b", 0, 0, 0.5], ["V", "1d", 0.5, 0.5, 0.5], ["O", "1a", 0, 0, 0], ["O", "1c", 0.5, 0.5, 0], ["O", "2f", 0, 0.5, 0], ["O", "4j", 0.2497, 0.2497, 0], ["O", "4m", 0.2556, 0, 0.5], ["O", "4o", 0.2459, 0.5, 0.5]], "relaxed_in": "r²SCAN+U (U = 2.5 eV on Fe and 1 eV on V)", "starting_structure": "a calculated one from the Materials Project"}, "values": {"mean_charges_e": {"Mg": 1.74, "Fe": 1.39, "V": 1.45, "O": -1.7}, "charges_of_unlike_sites_e": {"O1": -1.63, "O2": -1.65, "O3": -1.74, "O4": -1.74, "O5": -1.69, "O6": -1.7}, "mean_basin_volumes_Å3": {"Mg": 4.5, "Fe": 9.0, "V": 9.3, "O": 13.8}}, "ground_state": {"method": "r²SCAN+U", "program": "our DFT code", "energy_above_hull_meV_per_atom": 30, "magnetic_order": "antiferromagnetic"}, "notes_on_the_results": {"notes": ["The remaining notes are on the crystal's structure and ground state.", "The lowest calculated mixture of competing phases rests on the fitted energy of Fe, with which that metal's compounds are usually off by 0.1 eV for each of its atoms, and seldom by over 0.3. Alloys and other metal-rich compounds of Fe are left out in r²SCAN+U, and one of them might lower the mixture."]}, "run_times": {"this_property": ["Our DFT code, r²SCAN+U single point with Bader charges (64 atoms, 5×5×5 k-mesh, spin-polarised): 91 s on 16 vCPUs (Intel Xeon)."]}}